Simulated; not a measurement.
{"formula": "Ba2Si", "space_group": "Pnma", "property": "shifts of the vibrations at Γ with pressure", "method": {"name": "harmonic modes at Γ, from force constants by perturbation theory in r²SCAN, in cells with 1% less and more volume, with the shape and atoms relaxed", "program": "The DFT code, with our own scripts for the modes and their slopes", "known_error": "In our tests on 14 insulators without moments, half of 62 measured slopes, all under 10 cm⁻¹ per GPa, were met within 0.4, and nine in ten within 1.1."}, "notes": ["A Grüneisen parameter is −d ln ν/d ln V, and a slope is that times the frequency over the bulk modulus, both at zero pressure and 0 K.", "Under 50 cm⁻¹ neither a Grüneisen parameter nor a slope counts as a value, since a small error in the forces can change them much.", "In our tests, two codes' Grüneisen parameters differed by up to 0.15 for lines above 170 cm⁻¹, and mostly by up to 0.4 for those from 90 to 150, and none under 90 was compared. For a line near 90 cm⁻¹ that pressure softens fast, they were −5.9 and −4.4.", "Polar modes are taken at their transverse frequencies."], "caution": "The crystal's structure or ground state is in some doubt; see the notes after the results.", "values": {"highest_mode_slope_cm-1_per_GPa": 10.4, "highest_mode_gruneisen_parameter": 1.16, "least_gruneisen_parameter_of_modes_from_50_cm-1": -0.3, "modes": [{"frequency_cm-1": 37, "symmetry": "Au", "allowed_in": "neither Raman nor infrared", "gruneisen_parameter": null, "slope_cm-1_per_GPa": null, "kinetic_energy_and_motion": "Ba 94%"}, {"frequency_cm-1": 44, "symmetry": "B3u", "allowed_in": "infrared", "gruneisen_parameter": null, "slope_cm-1_per_GPa": null, "kinetic_energy_and_motion": "Ba 97%"}, {"frequency_cm-1": 45, "symmetry": "Ag", "allowed_in": "Raman", "gruneisen_parameter": null, "slope_cm-1_per_GPa": null, "kinetic_energy_and_motion": "Ba 96%"}, {"frequency_cm-1": 47, "symmetry": "B1u", "allowed_in": "infrared", "gruneisen_parameter": null, "slope_cm-1_per_GPa": null, "kinetic_energy_and_motion": "Ba 96%"}, {"frequency_cm-1": 49, "symmetry": "B1g", "allowed_in": "Raman", "gruneisen_parameter": null, "slope_cm-1_per_GPa": null, "kinetic_energy_and_motion": "Ba 97%"}, {"frequency_cm-1": 55, "symmetry": "Ag", "allowed_in": "Raman", "gruneisen_parameter": 0.3, "slope_cm-1_per_GPa": 0.6, "kinetic_energy_and_motion": "Ba 99%"}, {"frequency_cm-1": 56, "symmetry": "B3g", "allowed_in": "Raman", "gruneisen_parameter": 0.2, "slope_cm-1_per_GPa": 0.5, "kinetic_energy_and_motion": "Ba 96%"}, {"frequency_cm-1": 57, "symmetry": "B2g", "allowed_in": "Raman", "gruneisen_parameter": 1.6, "slope_cm-1_per_GPa": 3.8, "kinetic_energy_and_motion": "Ba 100%"}, {"frequency_cm-1": 66, "symmetry": "Au", "allowed_in": "neither Raman nor infrared", "gruneisen_parameter": 0.8, "slope_cm-1_per_GPa": 2.2, "kinetic_energy_and_motion": "Ba 94%"}, {"frequency_cm-1": 69, "symmetry": "B3u", "allowed_in": "infrared", "gruneisen_parameter": 1.1, "slope_cm-1_per_GPa": 3.2, "kinetic_energy_and_motion": "Ba 97%"}, {"frequency_cm-1": 69, "symmetry": "B2u", "allowed_in": "infrared", "gruneisen_parameter": 1.6, "slope_cm-1_per_GPa": 4.5, "kinetic_energy_and_motion": "Ba 91%"}, {"frequency_cm-1": 70, "symmetry": "Ag", "allowed_in": "Raman", "gruneisen_parameter": 0.6, "slope_cm-1_per_GPa": 1.7, "kinetic_energy_and_motion": "Ba 94%"}, {"frequency_cm-1": 73, "symmetry": "B2g", "allowed_in": "Raman", "gruneisen_parameter": 0.6, "slope_cm-1_per_GPa": 1.7, "kinetic_energy_and_motion": "Ba 100%"}, {"frequency_cm-1": 73, "symmetry": "B3g", "allowed_in": "Raman", "gruneisen_parameter": 0.7, "slope_cm-1_per_GPa": 2.0, "kinetic_energy_and_motion": "Ba 92%"}, {"frequency_cm-1": 81, "symmetry": "B2g", "allowed_in": "Raman", "gruneisen_parameter": 0.5, "slope_cm-1_per_GPa": 1.7, "kinetic_energy_and_motion": "Ba 98%"}, {"frequency_cm-1": 84, "symmetry": "B1u", "allowed_in": "infrared", "gruneisen_parameter": 0.5, "slope_cm-1_per_GPa": 1.8, "kinetic_energy_and_motion": "Ba 96%"}, {"frequency_cm-1": 85, "symmetry": "B1g", "allowed_in": "Raman", "gruneisen_parameter": -0.3, "slope_cm-1_per_GPa": -0.9, "kinetic_energy_and_motion": "Ba 89%"}, {"frequency_cm-1": 90, "symmetry": "Ag", "allowed_in": "Raman", "gruneisen_parameter": 0.2, "slope_cm-1_per_GPa": 0.9, "kinetic_energy_and_motion": "Ba 97%"}, {"frequency_cm-1": 92, "symmetry": "B3u", "allowed_in": "infrared", "gruneisen_parameter": 0.9, "slope_cm-1_per_GPa": 3.6, "kinetic_energy_and_motion": "Ba 99%"}, {"frequency_cm-1": 95, "symmetry": "B1u", "allowed_in": "infrared", "gruneisen_parameter": 0.6, "slope_cm-1_per_GPa": 2.4, "kinetic_energy_and_motion": "Ba 100%"}, {"frequency_cm-1": 95, "symmetry": "B2g", "allowed_in": "Raman", "gruneisen_parameter": 0.9, "slope_cm-1_per_GPa": 3.5, "kinetic_energy_and_motion": "Ba 99%"}, {"frequency_cm-1": 146, "symmetry": "B2u", "allowed_in": "infrared", "gruneisen_parameter": 1.7, "slope_cm-1_per_GPa": 10.6, "kinetic_energy_and_motion": "Si 81%, Ba 19%; stretches Ba–Si"}, {"frequency_cm-1": 154, "symmetry": "B3u", "allowed_in": "infrared", "gruneisen_parameter": 1.1, "slope_cm-1_per_GPa": 7.4, "kinetic_energy_and_motion": "Si 86%; stretches Ba–Si"}, {"frequency_cm-1": 157, "symmetry": "B1g", "allowed_in": "Raman", "gruneisen_parameter": 2.0, "slope_cm-1_per_GPa": 12.9, "kinetic_energy_and_motion": "Si 86%; stretches Ba–Si"}, {"frequency_cm-1": 159, "symmetry": "Au", "allowed_in": "neither Raman nor infrared", "gruneisen_parameter": 1.9, "slope_cm-1_per_GPa": 12.6, "kinetic_energy_and_motion": "Si 88%; stretches Ba–Si"}, {"frequency_cm-1": 162, "symmetry": "Ag", "allowed_in": "Raman", "gruneisen_parameter": 0.9, "slope_cm-1_per_GPa": 6.0, "kinetic_energy_and_motion": "Si 96%; stretches Ba–Si"}, {"frequency_cm-1": 162, "symmetry": "B1u", "allowed_in": "infrared", "gruneisen_parameter": 1.2, "slope_cm-1_per_GPa": 7.9, "kinetic_energy_and_motion": "Si 93%; stretches Ba–Si"}, {"frequency_cm-1": 163, "symmetry": "B3g", "allowed_in": "Raman", "gruneisen_parameter": 1.9, "slope_cm-1_per_GPa": 13.0, "kinetic_energy_and_motion": "Si 88%; stretches Ba–Si"}, {"frequency_cm-1": 183, "symmetry": "B1u", "allowed_in": "infrared", "gruneisen_parameter": 1.64, "slope_cm-1_per_GPa": 12.5, "kinetic_energy_and_motion": "Si 89%; stretches Ba–Si"}, {"frequency_cm-1": 189, "symmetry": "Ag", "allowed_in": "Raman", "gruneisen_parameter": 1.62, "slope_cm-1_per_GPa": 12.7, "kinetic_energy_and_motion": "Si 91%; stretches Ba–Si"}, {"frequency_cm-1": 189, "symmetry": "B2g", "allowed_in": "Raman", "gruneisen_parameter": 0.95, "slope_cm-1_per_GPa": 7.5, "kinetic_energy_and_motion": "Si 98%; stretches Ba–Si"}, {"frequency_cm-1": 214, "symmetry": "B2g", "allowed_in": "Raman", "gruneisen_parameter": 1.17, "slope_cm-1_per_GPa": 10.4, "kinetic_energy_and_motion": "Si 98%; stretches Ba–Si"}, {"frequency_cm-1": 215, "symmetry": "B3u", "allowed_in": "infrared", "gruneisen_parameter": 1.16, "slope_cm-1_per_GPa": 10.4, "kinetic_energy_and_motion": "Si 97%; stretches Ba–Si"}], "bulk_modulus_GPa": 24, "percent_change_of_axes_for_1_percent_of_volume": {"a": 0.44, "b": 0.32, "c": 0.24}}, "structure": {"cell": {"a": 8.465, "b": 5.411, "c": 10.121}, "sites": [["Ba", "4c", 0.0189, 0.25, 0.1715], ["Ba", "4c", 0.1464, 0.25, 0.5835], ["Si", "4c", 0.2492, 0.25, 0.9003]], "relaxed_in": "r²SCAN", "starting_structure": "a calculated one from the Materials Project"}, "ground_state": {"method": "r²SCAN", "program": "dft", "energy_above_hull_meV_per_atom": 0, "magnetic_order": "none"}, "notes_on_the_results": {"notes": ["A separate calculation of its harmonic spectrum, by frozen waves, found no imaginary mode at its own wavevectors.", "The remaining notes are on the crystal's structure and ground state.", "In r²SCAN, a gap as narrow as this crystal's is often half the real one, or less."]}, "run_times": {"this_property": ["r²SCAN relaxation in a fixed cell, 6 runs (12 atoms, 90 k-points): from 7 s to 11 s (both of those: 3 steps) on 16 vCPUs (AMD EPYC), summing to 52 s.", "r²SCAN DFPT Γ-point phonons with their ground state, 4 runs (12 atoms): from 42 s (90 k-points) to 2.5 min (320 k-points) on 16 vCPUs, summing to 7.1 min.", "Together these used 2.1 vCPU-hours."]}}